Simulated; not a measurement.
{"formula": "SrNi2Zn2", "space_group": "Fddd", "property": "electric field gradients and quadrupole couplings", "method": {"name": "r²SCAN", "program": "our DFT code", "known_error": "In our tests on 74 crystals, 83 quadrupole couplings of various elements lay typically 10% from the measured ones, and within 25% four times in five, though small ones can be far off."}, "notes": ["The gradients are for atoms at rest. Vzz is the tensor's principal value of largest size. A coupling is the size of eQVzz/h, for the isotope's tabulated quadrupole moment Q (Stone, IAEA, INDC(NDS)-0833, 2021).", "The gradient at Ni is less sure than the known error says. In our repeats of gradients over 0.3 × 10²¹ V/m² that passed our other checks, our DFT code's and VASP's sizes differed by over a quarter at 17 of 48 sites of Ni and 12 of 44 of Ir, against 4% of all others."], "caution": "Some of these results are doubtful; see the notes after them.", "values": {"sites": {"Sr": {"Vzz_1e21_V_per_m2": -5.22, "asymmetry": 0.9, "isotope": "87Sr", "quadrupole_coupling_size_MHz": 38.5, "highest_NQR_line_MHz": 5.97}, "Ni": {"Vzz_1e21_V_per_m2": 2.72, "asymmetry": 0.68, "isotope": "61Ni", "quadrupole_coupling_size_MHz": 10.7, "highest_NQR_line_MHz": 5.73}, "Zn": {"Vzz_1e21_V_per_m2": 6.49, "asymmetry": 0.72, "Vzz_axis": "at 88° to its shortest bond (to Ni)", "isotope": "67Zn", "quadrupole_coupling_size_MHz": 19.1, "highest_NQR_line_MHz": 5.3}}}, "structure": {"origin_choice": 2, "cell": {"a": 5.487, "b": 10.312, "c": 12.752}, "sites": [["Sr", "8a", 0.125, 0.125, 0.125], ["Ni", "16g", 0.125, 0.125, 0.5184], ["Zn", "16f", 0.125, 0.4353, 0.125]], "relaxed_in": "r²SCAN", "starting_structure": "a calculated one from the Alexandria database"}, "ground_state": {"method": "r²SCAN", "program": "our DFT code", "energy_above_hull_meV_per_atom": 85, "magnetic_order": "none"}, "notes_on_the_results": {"notes": ["At Sr and Ni, a coarser mesh of k-points may change the gradient by up to a quarter, or by 0.04 × 10²¹ V/m² where it is small.", "Where the asymmetry is near 1, Vzz's sign and axis say little."]}, "run_times": {"this_property": ["Our DFT code, r²SCAN single point with electric field gradients, 2 runs (10 atoms): 18 s (1,215 k-points) and 26 s (2,560 k-points) on 16 vCPUs."]}}